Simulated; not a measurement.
{"material": "amorphous Si₀.₈Ta₀.₂O₂.₁ on GaN", "family": "amorphous insulators on GaN and silicon carbide", "design": {"channel": "GaN", "host": "Si", "guest": "Ta", "share": 0.2, "nitrogen": 0}, "what": "one cell of amorphous Si₀.₈Ta₀.₂O₂.₁", "formula": "Ta8O84Si32", "method": "Quenched from the melt with the learned potential PET-MAD, which also gave the vibrations, and relaxed with its cell in r²SCAN (our DFT code). The gap with vibrations is from one snapshot, so its difference from the gap at rest is noisy. A gap is at Γ. It passes over one filled level for every 20 anions, and up to as many empty ones that are spread over fewer than ten atoms. The optical permittivity is from r²SCAN in VASP.", "check_against_measurements": {"summary": "Barriers for holes were compared with 18 photoemission values from three groups, mostly of simple oxides on GaN. A change of insulator within one group's values was 0.63 eV off, against 1.03 eV for predicting no change, but among the metal oxides alone it was hardly better than predicting no change. Barriers for electrons failed the same check (1.6 eV off, no better than no change), and oxynitrides, the interface's own dipole and the other properties are unchecked.", "properties": {"barrier for holes": {"bar": "missed, with an error in a change of 0.63 eV, where 0.5 was allowed and predicting no change gives 1.03", "least_change_taken_as_resolved": "0.65 eV"}}, "failed": {"barrier for electrons": "an error in a change of 1.63 eV, against a bar of 0.50 and 1.60 for predicting no change"}}, "known_limit": "Against 12 measured cases on GaN and SiC, ten of this method's conduction edges were within about 0.8 eV, as often high as low. MgO's was about 3 eV too low, and that of an oxide of Al and Ti 1.5 eV too high. So a change in the barrier for electrons between insulators was no better than predicting none.", "caveats": ["By our own rule, a cell is partly crystallised if its cations' strongest Bragg peak is over half a perfect crystal's. Glassy ones have 0.15 to 0.4 of it, and some lie between.", "The hybrid's gaps of these glasses can miss those of real films by about 2 eV either way. Silica's is 9.9 eV against a measured 8.9 (Afanas'ev and Stesmans, 2000), and MgO's barriers on GaN are 2.3 eV for holes and 0.1 for electrons, against a measured 1.2 and 2.8 (Supardan and colleagues, 2019)."], "quench_ps": 13.8, "partly_crystallised": false, "density_g_cm3": 3.104, "optical_permittivity_zz": 2.346, "gap_ev": {"r2scan": 4.8, "hse06": 6.04, "dielectric_dependent_pbe0": 8.652, "dielectric_dependent_pbe0_with_vibrations": 8.349}, "cations": {"Si": {"anions_around": 4.0, "median_bond_angstrom": 1.619}, "Ta": {"anions_around": 5.125, "median_bond_angstrom": 1.912}}, "largest_force_left_ev_angstrom": 0.042, "structure_from_learned_potential": {"lattice_angstrom": [[12.403, 0.0, 0.0], [0.0, 12.403, 0.0], [0.0, 0.0, 12.403]], "sites_fractional": [["Si", 0.9147, 0.5862, 0.4005], ["O", 0.5868, 0.2334, 0.5812], ["O", 0.6322, 0.6422, 0.7299], ["O", 0.0309, 0.0638, 0.835], ["Ta", 0.3688, 0.3844, 0.7086], ["Si", 0.6134, 0.6467, 0.8582], ["O", 0.7462, 0.9714, 0.8756], ["O", 0.226, 0.4828, 0.0502], ["Si", 0.6387, 0.2491, 0.0652], ["Si", 0.2899, 0.2526, 0.2244], ["Ta", 0.3006, 0.1778, 0.8519], ["O", 0.8922, 0.1691, 0.1833], ["O", 0.0656, 0.8442, 0.3697], ["O", 0.5488, 0.5349, 0.1205], ["O", 0.9705, 0.3181, 0.5542], ["Si", 0.876, 0.4082, 0.5799], ["Si", 0.8519, 0.8482, 0.6025], ["O", 0.0635, 0.477, 0.8427], ["Si", 0.7642, 0.9278, 0.9973], ["Ta", 0.3617, 0.7704, 0.1696], ["O", 0.8755, 0.8967, 0.4862], ["Ta", 0.2631, 0.3382, 0.0286], ["O", 0.2998, 0.5266, 0.7478], ["O", 0.1892, 0.2241, 0.9491], ["O", 0.3871, 0.8122, 0.0217], ["O", 0.705, 0.2595, 0.4028], ["O", 0.762, 0.2466, 0.0253], ["O", 0.9084, 0.5779, 0.067], ["O", 0.5312, 0.166, 0.3392], ["O", 0.8633, 0.7023, 0.4158], ["O", 0.2764, 0.5222, 0.2584], ["O", 0.7108, 0.6774, 0.1429], ["O", 0.1053, 0.5425, 0.5981], ["Si", 0.9576, 0.6135, 0.1849], ["O", 0.7409, 0.7789, 0.6098], ["O", 0.3433, 0.2285, 0.7167], ["O", 0.2996, 0.9051, 0.204], ["O", 0.5092, 0.7268, 0.1898], ["O", 0.1204, 0.6924, 0.757], ["Si", 0.5782, 0.1088, 0.6225], ["Ta", 0.4331, 0.916, 0.6733], ["O", 0.0958, 0.1179, 0.6486], ["O", 0.57, 0.3461, 0.0108], ["O", 0.8995, 0.5401, 0.2788], ["Si", 0.9553, 0.4084, 0.8116], ["Si", 0.857, 0.4638, 0.0324], ["O", 0.3735, 0.2899, 0.1242], ["Si", 0.1157, 0.0271, 0.7431], ["Si", 0.6525, 0.1949, 0.302], ["Ta", 0.9292, 0.8343, 0.3457], ["O", 0.8722, 0.43, 0.9062], ["O", 0.3778, 0.162, 0.4811], ["O", 0.5496, 0.0383, 0.5127], ["O", 0.4175, 0.9948, 0.3474], ["O", 0.686, 0.0716, 0.683], ["Si", 0.5687, 0.5493, 0.4288], ["O", 0.5292, 0.7424, 0.8823], ["O", 0.9904, 0.2805, 0.7909], ["Si", 0.6034, 0.472, 0.0195], ["Si", 0.7797, 0.0286, 0.7626], ["O", 0.3801, 0.8645, 0.8074], ["O", 0.7938, 0.0227, 0.0794], ["O", 0.9081, 0.4532, 0.6989], ["O", 0.1381, 0.7453, 0.5577], ["Si", 0.2067, 0.5628, 0.1547], ["Si", 0.4681, 0.088, 0.4221], ["O", 0.9135, 0.367, 0.1009], ["Si", 0.49, 0.0571, 0.015], ["Si", 0.8823, 0.2424, 0.0765], ["O", 0.6005, 0.6366, 0.5204], ["O", 0.6256, 0.586, 0.3156], ["O", 0.8496, 0.9457, 0.6925], ["O", 0.5921, 0.1344, 0.026], ["O", 0.0456, 0.6014, 0.4117], ["O", 0.7298, 0.4709, 0.0491], ["O", 0.2566, 0.6768, 0.1156], ["O", 0.2884, 0.1227, 0.2374], ["Si", 0.9541, 0.167, 0.8545], ["Si", 0.6283, 0.7158, 0.6207], ["O", 0.1074, 0.9042, 0.7062], ["O", 0.72, 0.0877, 0.2726], ["O", 0.7619, 0.3483, 0.5863], ["O", 0.846, 0.8219, 0.011], ["O", 0.9423, 0.7372, 0.2149], ["Si", 0.5991, 0.6313, 0.1956], ["O", 0.1885, 0.2576, 0.493], ["Si", 0.3291, 0.5925, 0.3578], ["Si", 0.7393, 0.7448, 0.0348], ["O", 0.9499, 0.7713, 0.6496], ["Si", 0.1341, 0.6288, 0.4998], ["O", 0.5045, 0.4077, 0.7218], ["Si", 0.362, 0.0154, 0.2309], ["O", 0.6392, 0.2674, 0.1947], ["O", 0.327, 0.9221, 0.5838], ["O", 0.6613, 0.8537, 0.0374], ["O", 0.5123, 0.9563, 0.9376], ["Si", 0.8269, 0.0557, 0.2028], ["O", 0.3993, 0.1258, 0.9487], ["O", 0.8901, 0.9622, 0.2615], ["Si", 0.6596, 0.3194, 0.5108], ["O", 0.5337, 0.8076, 0.6309], ["O", 0.3364, 0.3432, 0.8865], ["O", 0.7221, 0.6735, 0.9264], ["O", 0.4416, 0.5446, 0.4002], ["Ta", 0.0992, 0.2657, 0.6114], ["O", 0.4496, 0.029, 0.1346], ["O", 0.2509, 0.5923, 0.461], ["O", 0.0824, 0.5744, 0.1784], ["Si", 0.4527, 0.8412, 0.9153], ["O", 0.8412, 0.1383, 0.7985], ["O", 0.2328, 0.0531, 0.7957], ["Si", 0.3177, 0.2769, 0.4665], ["O", 0.1831, 0.2947, 0.1611], ["O", 0.3395, 0.7134, 0.3125], ["O", 0.3195, 0.3077, 0.3388], ["O", 0.8731, 0.4995, 0.4896], ["Ta", 0.1525, 0.5442, 0.7391], ["O", 0.4835, 0.0626, 0.7014], ["O", 0.3575, 0.3675, 0.5509], ["Si", 0.0777, 0.7834, 0.6672], ["O", 0.5728, 0.5325, 0.9079], ["O", 0.1688, 0.3663, 0.6945], ["O", 0.9555, 0.1936, 0.9804], ["O", 0.6005, 0.4288, 0.4712]]}, "structure_after_r2scan": {"lattice_angstrom": [[13.231, 0.223, -0.253], [0.223, 12.274, -0.11], [-0.253, -0.11, 12.164]], "sites_fractional": [["Si", 0.9452, 0.5769, 0.3973], ["O", 0.6086, 0.2523, 0.5829], ["O", 0.6321, 0.6502, 0.7196], ["O", 0.027, 0.0553, 0.8498], ["Ta", 0.3518, 0.362, 0.7321], ["Si", 0.6085, 0.6504, 0.8478], ["O", 0.7412, 0.9759, 0.8795], ["O", 0.2099, 0.4877, 0.0507], ["Si", 0.6363, 0.2452, 0.0529], ["Si", 0.2944, 0.2586, 0.2324], ["Ta", 0.282, 0.1605, 0.8689], ["O", 0.8734, 0.1736, 0.1978], ["O", 0.0559, 0.8455, 0.3734], ["O", 0.5579, 0.5346, 0.1014], ["O", 0.9752, 0.2923, 0.5512], ["Si", 0.8932, 0.3961, 0.5703], ["Si", 0.8499, 0.8366, 0.6063], ["O", 0.0626, 0.4651, 0.8501], ["Si", 0.7569, 0.9307, 0.0027], ["Ta", 0.3643, 0.7737, 0.1503], ["O", 0.8721, 0.89, 0.4918], ["Ta", 0.2491, 0.341, 0.0375], ["O", 0.2857, 0.5067, 0.772], ["O", 0.1805, 0.2196, 0.9603], ["O", 0.3777, 0.8161, 0.9975], ["O", 0.6991, 0.2748, 0.392], ["O", 0.7541, 0.2387, 0.0246], ["O", 0.904, 0.5762, 0.0626], ["O", 0.5334, 0.1769, 0.3418], ["O", 0.8904, 0.6918, 0.4204], ["O", 0.2651, 0.5392, 0.2588], ["O", 0.6995, 0.6815, 0.1449], ["O", 0.1361, 0.5332, 0.5931], ["Si", 0.9607, 0.6194, 0.1766], ["O", 0.7486, 0.7646, 0.6001], ["O", 0.3079, 0.2075, 0.7276], ["O", 0.3209, 0.9153, 0.1927], ["O", 0.5035, 0.7279, 0.1647], ["O", 0.1094, 0.675, 0.7633], ["Si", 0.5923, 0.13, 0.6273], ["Ta", 0.4599, 0.944, 0.6639], ["O", 0.0981, 0.1024, 0.6626], ["O", 0.5789, 0.3465, 0.9921], ["O", 0.9279, 0.5358, 0.2709], ["Si", 0.9608, 0.4005, 0.8144], ["Si", 0.8518, 0.4637, 0.026], ["O", 0.3631, 0.3082, 0.1335], ["Si", 0.1083, 0.0134, 0.7624], ["Si", 0.6444, 0.2, 0.2984], ["Ta", 0.9277, 0.8324, 0.3507], ["O", 0.8753, 0.4297, 0.8994], ["O", 0.3902, 0.167, 0.4826], ["O", 0.5619, 0.0534, 0.5174], ["O", 0.4398, 0.9977, 0.347], ["O", 0.6927, 0.0799, 0.6866], ["Si", 0.5588, 0.5601, 0.4239], ["O", 0.5196, 0.7389, 0.8729], ["O", 0.9881, 0.2692, 0.8056], ["Si", 0.6117, 0.4716, 0.9999], ["Si", 0.7796, 0.027, 0.767], ["O", 0.3928, 0.8804, 0.782], ["O", 0.7879, 0.0247, 0.0877], ["O", 0.9255, 0.4424, 0.6926], ["O", 0.1256, 0.7424, 0.566], ["Si", 0.1999, 0.5809, 0.1494], ["Si", 0.4793, 0.0967, 0.4239], ["O", 0.8955, 0.3645, 0.1027], ["Si", 0.4927, 0.0558, 0.0114], ["Si", 0.8667, 0.2383, 0.083], ["O", 0.5884, 0.6579, 0.5091], ["O", 0.6065, 0.5896, 0.307], ["O", 0.8382, 0.9332, 0.6999], ["O", 0.5862, 0.1342, 0.008], ["O", 0.0675, 0.5924, 0.4077], ["O", 0.7313, 0.4747, 0.0301], ["O", 0.2566, 0.6851, 0.1036], ["O", 0.3141, 0.1285, 0.2365], ["Si", 0.9508, 0.1592, 0.866], ["Si", 0.6343, 0.7276, 0.6128], ["O", 0.0953, 0.8904, 0.7228], ["O", 0.7117, 0.0897, 0.278], ["O", 0.7773, 0.3607, 0.5694], ["O", 0.8291, 0.8178, 0.0164], ["O", 0.929, 0.7411, 0.2124], ["Si", 0.5925, 0.6337, 0.1829], ["O", 0.1953, 0.2339, 0.4968], ["Si", 0.3308, 0.6067, 0.3549], ["Si", 0.726, 0.7499, 0.0375], ["O", 0.946, 0.7618, 0.6569], ["Si", 0.1477, 0.6288, 0.5014], ["O", 0.4805, 0.3644, 0.7511], ["Si", 0.3857, 0.0199, 0.228], ["O", 0.6271, 0.2637, 0.1842], ["O", 0.3679, 0.9484, 0.5601], ["O", 0.6578, 0.8654, 0.0414], ["O", 0.5108, 0.9525, 0.932], ["Si", 0.8158, 0.0592, 0.215], ["O", 0.3894, 0.1157, 0.9602], ["O", 0.8789, 0.9655, 0.276], ["Si", 0.6696, 0.3353, 0.5064], ["O", 0.5621, 0.8359, 0.6324], ["O", 0.3209, 0.328, 0.8995], ["O", 0.7062, 0.6806, 0.9251], ["O", 0.4372, 0.5494, 0.3992], ["Ta", 0.1027, 0.2442, 0.6076], ["O", 0.4713, 0.0301, 0.1375], ["O", 0.261, 0.6234, 0.4597], ["O", 0.0826, 0.6061, 0.1625], ["Si", 0.4484, 0.8439, 0.8985], ["O", 0.8469, 0.13, 0.8022], ["O", 0.2182, 0.0316, 0.8227], ["Si", 0.3126, 0.271, 0.477], ["O", 0.1866, 0.2902, 0.17], ["O", 0.3528, 0.7202, 0.2977], ["O", 0.3112, 0.3153, 0.3518], ["O", 0.9099, 0.4846, 0.4797], ["Ta", 0.1483, 0.5259, 0.7454], ["O", 0.5007, 0.0936, 0.7035], ["O", 0.3389, 0.3603, 0.5709], ["Si", 0.0663, 0.7705, 0.6771], ["O", 0.5792, 0.5304, 0.8856], ["O", 0.151, 0.3525, 0.6966], ["O", 0.942, 0.1826, 0.9951], ["O", 0.6039, 0.4456, 0.4757]]}, "run_times": ["r²SCAN and HSE06 on the channel's crystal in our DFT code (4 atoms): 11 s on 16 vCPUs (Intel Xeon).", "melt, quench and vibrations of the glass with PET-MAD, 6 runs (124 atoms): 1,035 to 2,204 s each on 4 vCPUs (AMD EPYC, Intel Xeon).", "r²SCAN relaxation of the glass in our DFT code, 6 runs (124 atoms): 179 to 843 s each on 16 vCPUs (AMD EPYC).", "levels of the glass in our DFT code, once with HSE06 and twice with dielectric-dependent PBE0, 6 runs (124 atoms): 319 to 1,192 s each on 16 vCPUs (AMD EPYC, Intel Xeon).", "melt and quench of the insulator on the channel with PET-MAD, 10 runs (301 atoms): 680 to 3,142 s each on 16 vCPUs (AMD EPYC, Intel Xeon).", "r²SCAN relaxation of the stack in our DFT code, 10 runs (391 atoms): 357 to 990 s each on 16 vCPUs (AMD EPYC, Intel Xeon)."]}